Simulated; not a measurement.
{"formula": "Ag2AuGaF6", "space_group": "C2/m", "property": "refractive index and optical absorption", "method": {"name": "r²SCAN by independent particles, moved to HSE06's gap, without excitons, local fields, phonons or spin–orbit coupling", "program": "dft", "known_error": "In our tests on 54 crystals with direct gaps over 1.2 eV, it missed the refractive index measured below the gap by 3% on average, while Abbe numbers were about a quarter too high, and absorption near the edge was often only half the measured."}, "notes": ["If p, d or f levels of Au form a band edge, spin–orbit coupling mixes them, which can brighten a weak or forbidden transition, though not one that parity forbids, and can shrink the spread between polarisations.", "The onsets share the error of HSE06's gap. In our tests on 80 compounds of Cu or Ag, HSE06 missed the measured gap by 0.35 eV on average, and was usually too narrow.", "The remaining notes are on the crystal's structure and ground state.", "r²SCAN puts Cu's and Ag's filled d levels too high, so such a compound's gap is typically 1 to 2 eV too narrow, and can close."], "values": {"refractive_index_at_long_wavelengths": 1.87, "electronic_permittivity": 3.5, "refractive_index_at_589_nm": 1.95, "refractive_index_at_589_nm_by_polarisation": {"perpendicular to the bc plane": 1.81, "along b": 1.87, "along c": 2.14}, "birefringence_at_long_wavelengths": 0.244, "birefringence_at_589_nm": 0.332, "abbe_number": 13, "onset_of_direct_absorption_at_1_per_μm_eV": 3.08, "onset_above_band_gap_eV": 0.24, "onset_of_direct_absorption_at_10_per_μm_eV": 3.63, "direct_absorption_at_589_nm_per_μm": 0, "efficiency_of_an_ideal_solar_cell_0.5_μm_thick_by_direct_absorption_percent": 3.7}, "structure": {"cell": {"a": 6.992, "b": 8.442, "c": 5.07, "beta": 110.9}, "sites": [["Ag", "4g", 0, 0.1729, 0], ["Au", "2c", 0, 0, 0.5], ["Ga", "2d", 0, 0.5, 0.5], ["F", "4i", 0.3069, 0, 0.6992], ["F", "8j", 0.1534, 0.3425, 0.7432]], "relaxed_in": "r²SCAN", "starting_structure": "a calculated one from the Alexandria database"}, "ground_state": {"method": "r²SCAN", "program": "dft", "energy_above_hull_meV_per_atom": 42, "magnetic_order": "none"}, "notes_on_the_results": {"notes": ["Every transition is moved up by 1.21 eV, which makes the least direct gap 2.94 eV, as in HSE06. The band gap in HSE06 is 2.84 eV, and without phonons nothing is absorbed between the two.", "The transition across r²SCAN's least direct gap, at Γ, is forbidden or nearly so: its Kane energy 2|p|²/m is under 0.01 eV. No transition at that point up to 3.0 eV higher has a mean Kane energy of 1 eV.", "Some polarisation reaches 1 per μm at 3.01 eV, and at 3.54 eV all of them do, a spread of 0.53 eV. The first polarisation lies at 50° from a and the last along b, 90° apart.", "Up to 10 eV, the mean ε₂, smoothed by 0.1 eV, has peaks of 4.3 at 3.9 eV and 2.7 at 7.5 eV.", "Sunlight (AM1.5G) offers 2.8 mA/cm² above the band gap of 2.84 eV, of which a film 500 nm thick on a mirror, with no reflection at its front, absorbs 1.6 by direct transitions. With only the radiative loss of a perfect absorber with that gap, a film's efficiency would be 3.7%."]}, "run_times": {"this_property": ["HSE06 single point with band energies (10 atoms, 80 k-points, bands at 4 k-points): 17 s on 16 vCPUs (AMD EPYC).", "r²SCAN single point with independent-particle optics (10 atoms, 150 k-points, 87 bands, k·p interpolation between the k-points): 49 s on 4 vCPUs (AMD EPYC).", "r²SCAN single point with independent-particle optics (10 atoms, 150 k-points, 1 k-point for the optics, 15 empty bands): 20 s on 4 vCPUs (AMD EPYC).", "Together these used 9.1 vCPU-minutes."]}}